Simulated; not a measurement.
{"formula": "Y3Mg3Cu2Au", "space_group": "P-62m", "property": "optical response and colour of a metal", "method": {"name": "r²SCAN", "program": "dft", "known_error": "In our tests on 21 metals, its reflectance near 633 nm missed the measured one by 4 percentage points in the median, but by 19 to 28 in copper, TiN and AuAl₂, and in an earlier test by 38 in VN."}, "notes": ["The spectrum is that of independent particles, without local fields or spin–orbit coupling. The free electrons' damping isn't calculated, but taken as 0.1 eV. The transitions between bands are smeared by 0.1 eV, and their lifetimes, which would smooth peaks and dips, are left out.", "A reflectance is a flat surface's at normal incidence, and the colour is that of its mirror reflection in daylight. They and ε are means over polarisations. The film is free-standing and has that mean ε, and the sunlight is AM1.5G. The sphere is far smaller than the wavelength, and a value for a range is a mean over photon energy. The dip is the lowest clear local minimum from 390 to 750 nm, and its place is only rough.", "r²SCAN puts the filled d bands of Cu too high, so any transitions from them begin too low, in a true metal by some tenths of an eV.", "The lowest plasmon is taken as the first energy at which ε₁ rises through zero with an ε₂ under 2, or under 5 if that zero is sharp. The strongest peak of energy loss can lie far higher. Over 8 eV ε₁ often grazes zero, so the plasmon can be many eV wide, and another zero could have counted. Its energy hasn't been tested against measurement."], "structure": {"cell": {"a": 7.458, "c": 4.083}, "sites": [["Y", "3f", 0.4145, 0, 0], ["Mg", "3g", 0.7524, 0, 0.5], ["Cu", "2d", "1/3", "2/3", 0.5], ["Au", "1a", 0, 0, 0]], "relaxed_in": "r²SCAN", "starting_structure": "a calculated one from the Open Quantum Materials Database"}, "values": {"unscreened_plasma_energy_of_free_electrons_eV": 3.7, "least_unscreened_plasma_energy_over_polarisations_eV": 3.05, "polarisation_of_plasmon_and_onset": "along c", "lowest_plasmon_eV": 11.71, "interband_onset_eV": null, "reflectance_percent": {"450 nm": 53, "550 nm": 69, "633 nm": 64, "650 nm": 63}, "permittivity_at_633_nm": {"ε1": -8.2, "ε2": 19}, "dip_in_reflectance": {"wavelength_nm": 420, "reflectance_percent": 49}, "interband_ε2": {"0.5 eV": 94, "0.75 eV": 45, "1 eV": 26, "1.25 eV": 21, "1.5 eV": 22, "2 eV": 18, "3 eV": 8.6, "5 eV": 5.7}, "plasmonic_quality_−ε1/ε2_at_633_nm": 0.44, "colour_CIELAB": {"L*": 85, "a*": -5, "b*": 12, "C*": 13}, "sunlight_absorbed_by_an_opaque_piece_percent": 35, "daylight_through_a_10_nm_film_percent": 30, "width_of_hyperbolic_range_eV": 0.0, "absorption_of_a_small_sphere_in_water_um2_per_um3": {"400 to 700 nm": 24, "700 to 1350 nm": 5.7}, "mean_interband_ε2_from_800_to_2500_nm": 36}, "ground_state": {"method": "r²SCAN", "program": "dft", "energy_above_hull_meV_per_atom": 20, "magnetic_order": "none"}, "notes_on_the_results": {"notes": ["The free electrons' plasma energy is 3.70 eV (3.0 across c and 4.7 along c). The plasmon is given for light polarised along c, where the crystal conducts best. That polarisation's ε₁ first rises through zero at 4.11 eV, but with an ε₂ of 4.0 that is too damped to count as a plasmon. With such a loss a zero counts only if its width is under a fifth of its energy, and this one's width is 0.91 eV. The lowest zero that is sharp, or has little loss, is the plasmon at 11.71 eV.", "Up to 8 eV, the mean ε₂ of the transitions between bands has a local peak of 5.9 at 5.1 eV. For light polarised along c, the ε₂ of the transitions between bands is already over 1 at 0.3 eV, the lowest energy that is looked at, so no onset is given. A clear window, in which it stays under 1 just above the plasmon, is looked for only where the plasmon lies under 5 eV.", "At 633 nm, depending on the polarisation, it reflects 61% across c and 70% along c, a contrast of 9 points.", "Between 0.5 and 5 eV, a small sphere of it in water absorbs with its most prominent peak at 3.80 eV, where its cross-section for each volume is 93 μm² per μm³ and ε is −2.3 + 3.8i for the polarisation that absorbs most. The sphere's plasmon needs ε₁ near −3.5 and a small ε₂.", "From 4.11 eV to 4.36 eV, ε₁ is negative for one polarisation and positive for another, and that is the widest of several such stretches. But to count as hyperbolic it has to be larger in size than ε₂ in both, and no such range is 0.05 eV wide. Within that stretch it comes nearest at 4.20 eV, where ε is −0.81 + 4.1i across c and 0.56 + 4.8i along c."]}, "run_times": {"this_property": ["r²SCAN single point with independent-particle optics (9 atoms, 396 k-points, 133 bands, k·p interpolation between the k-points): 1.9 min on 4 vCPUs (AMD EPYC)."]}}